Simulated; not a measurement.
{"formula": "Ga7AlAs8", "space_group": "F-43m", "property": "a dopant's or impurity's charge states, levels and formation energy", "of": {"defect": "Mg on Al's site"}, "series": ["Guests on Al's site in Ga7AlAs8 (F-43m)", "Mg on Al's site in different crystals"], "results": {"r²SCAN": {"method": {"name": "r²SCAN supercell at one k-point, searched from several starting structures in PBEsol, corrected for its size, and set against HSE06's band edges, with the energies of the states that are stable or nearly so from a larger supercell of 128 atoms at four k-points", "program": "VASP 6.6.1 for the supercells and the alignment of the band edges, and our DFT code for the host's permittivities, gap in HSE06 and competing phases, with our own scripts for the search, the relaxations and the size correction", "known_error": "As it's run here, 23 levels of single acceptors were 0.20 eV from measured ones on average, or 48% of their mean depth, and mostly too deep. It gave no value for 1 more, which may be the harder ones. The tests of the method as it's run here weren't blind: the calculation, and our rules for which values count, were refined after results on those cases had been seen, though nothing was fitted to them. With earlier builds and no larger supercell, a blind test missed our pass mark on 15 acceptors, whose depths were 0.20 eV from measured ones on average (75% of the mean depth), and mostly too large. Formation energies were checked only for 8 interstitial 3d metals in Si, and were 0.43 eV (16%) from measured ones on average, and mostly too low.", "formation_energies": "They are VASP's, all raised by 0.02 eV, which is our DFT code's difference from it on single points at a charge of −1, each with its own elements. That is because VASP's PAW files here are lighter."}, "values": {"host_band_gap_in_HSE06_eV": 1.48, "stable_charges": [0, -1], "transition_levels": [{"charges": "0/-1", "rests_on": "a hydrogen-like model with r²SCAN's band mass", "above_valence_band_eV": 0.04, "below_conduction_band_eV": 1.45, "kind": "shallow acceptor"}], "formation_energy_with_fermi_level_at_valence_band_top_eV": {"0": 1.12, "-1": 1.15}, "formation_energy_with_fermi_level_in_mid_gap_eV": 0.41, "growth_for_these_energies": {"favours_the_defect": "most", "chemical_potentials_from_elements_at_0_K_eV": {"Mg": -1.28, "Al": -1.19}, "in_equilibrium_with": ["solid MgAs₄ from the Materials Project", "solid AlAs from the Materials Project", "solid Mg₃As₂ from the Materials Project"]}}, "bader_charges": {"method": "Bader's partition of r²SCAN's density in our DFT code, on VASP's structures and spins, in units of e. They are usually much smaller than formal charges.", "by_the_cell's_charge": {"−1": {"guest": 1.59, "atom_that_it_replaces": 2.1, "nearest_neighbours": [{"element": "As", "count": 4, "mean_charge": -1.05, "in_the_perfect_crystal": -1.11}]}}}, "second_code": {"method": "Our DFT code repeated the stable states in r²SCAN as single points on VASP's structures and spins, with its own PAW files and its own energies of the elements. It then searched each for a lower electronic state, with the spin free and the atoms held. The structures, the band edges, any change in a larger supercell and any hydrogen-like estimate are taken from the first calculation, so those aren't checked.", "formation_energy_from_the_elements_in_mid_gap": {"VASP_eV": 0.3, "dft_eV": 0.32, "difference_as_percent": 5.6}, "search_by_charge": {"−1": "It found no state more than 0.05 eV lower."}}}, "HSE06": {"method": {"name": "HSE06 supercell at one k-point, with the atoms relaxed from where r²SCAN left them after a search in PBEsol, and corrected for its size, with r²SCAN's changes of energy in a larger supercell of 128 atoms at four k-points", "program": "Our DFT code, after the semilocal runs in VASP 6.6.1, with our own scripts for the search, the relaxations and the size correction", "known_error": "As it's run here, 22 levels of single acceptors were 0.12 eV from measured ones on average, or 29% of their mean depth. It gave no value for 2 more, which may be the harder ones. The tests of the method as it's run here weren't blind: the calculation, and our rules for which values count, were refined after results on those cases had been seen, though nothing was fitted to them."}, "values": {"host_band_gap_eV": 1.48, "stable_charges": [0, -1], "transition_levels": [{"charges": "0/-1", "rests_on": "a hydrogen-like model with r²SCAN's band mass", "above_valence_band_eV": 0.04, "below_conduction_band_eV": 1.45, "kind": "shallow acceptor"}]}}, "DD-RSH-CAM": {"method": {"name": "DD-RSH-CAM supercell at one k-point, with the atoms relaxed from where r²SCAN left them after a search in PBEsol, and corrected for its size, with r²SCAN's changes of energy in a larger supercell of 128 atoms at four k-points", "program": "Our DFT code, after the semilocal runs in VASP 6.6.1, with our own scripts for the search, the relaxations and the size correction", "known_error": "As it's run here, 20 levels of single acceptors were 0.53 eV from measured ones on average, or 122% of their mean depth, and mostly too deep. We count that as a miss. It gave no value for 4 more, which may be the harder ones. The tests of the method as it's run here weren't blind: the calculation, and our rules for which values count, were refined after results on those cases had been seen, though nothing was fitted to them."}, "values": {"host_band_gap_eV": 1.71, "stable_charges": [0, -1], "transition_levels": [{"charges": "0/-1", "rests_on": "a hydrogen-like model with r²SCAN's band mass", "above_valence_band_eV": 0.04, "below_conduction_band_eV": 1.67, "kind": "shallow acceptor"}]}}}, "agreement": "The functionals r²SCAN, HSE06 and DD-RSH-CAM agree that this defect can turn negative (an acceptor level), and that it is stable at a charge of 0 and −1. A level counts here however deep it is, and needn't dope the crystal. The one level that can be compared is (0/−1): r²SCAN, HSE06 and DD-RSH-CAM make it shallow by the same hydrogen-like model, and differ by 1% of the gap. These results aren't independent: the hybrids start from r²SCAN's structures and spins, or from each other's, and try no other charge, and r²SCAN takes HSE06's band edges.", "formation_energy_from_the_elements_in_mid_gap": {"about": "The guest comes from its element at 0 K, and any atom that it replaces returns to its own, so no compound limits their chemical potentials. The Fermi level is in the middle of HSE06's gap, and each method has its own lowest charge there. The elements have r²SCAN's structures and magnetic orders in each method, but for weak moments and moves worth under 0.05 eV, and any change that r²SCAN found in a larger supercell is added in each. Unless it's noted otherwise, the r²SCAN and rev-vdW-DF2 values are VASP's, shifted by our DFT code's difference from it on single points in r²SCAN. The HSE06 value comes from the same code and supercells as its levels, with no dispersion forces. The rev-vdW-DF2 value comes from single points in VASP on r²SCAN's structures and spins, at each charge within 0.5 eV of the lowest in r²SCAN. HSE06's and rev-vdW-DF2's formation energies haven't been checked against measurements.", "r²SCAN": {"program": "VASP, shifted towards our DFT code", "charge": -1, "energy_eV": 0.32}, "HSE06": {"program": "our DFT code", "charge": -1, "energy_eV": 0.48, "by_charge_with_fermi_level_at_valence_band_top_eV": {"−1": 1.22}}, "rev-vdW-DF2": {"program": "VASP, shifted towards our DFT code", "charge": -1, "energy_eV": 0.38}, "agreement": {"on_the_sign": "they agree", "spread_eV": 0.16, "spread_as_percent_of_the_mean_size": 41}}, "explaining_quantities": {"about": "These are for the first supercell, and the charges that came out stable, except those whose energy is only an estimate. Each functional relaxes from the last one's structure, and stops once it's predicted to gain under 8 meV more (16 in r²SCAN, after its first step), so distances may be a few hundredths of an Å off its own minimum, or still the last one's. One k-point can split bonds that should be equal, by as much as 6% for a soft centre in a narrow gap, and so a splitting of that size doesn't show a real distortion. A guest's move off its site may be false too. Orbitals are Kohn–Sham ones at the supercell's one k-point, which misses the band edges, and count from that functional's own valence-band top with no correction for the cell's charge, so they aren't transition levels. The nearest atoms needn't all be bonded.", "host_band_edges_on_r²SCAN's_structure_with_the_mean_potentials_aligned": {"r²SCAN": {"valence_band_top_eV": 0.0, "conduction_band_bottom_eV": 1.06}, "HSE06": {"valence_band_top_eV": -0.17, "conduction_band_bottom_eV": 1.31}}, "host_static_permittivity_in_r²SCAN_principal_values": [13.1, 13.1, 13.1], "r²SCAN": {"moments_and_shares": "within VASP's atomic spheres", "nearest_atoms_of_the_replaced_atom_Å": {"As": [2.45, 2.45, 2.45, 2.45]}, "by_charge": {"-1": {"no_atom_moved_in_this_functional": true, "nearest_atoms_Å": {"As": [2.52, 2.52, 2.52, 2.53]}, "guest_off_its_site_Å": 0.01, "largest_move_of_a_host_atom_Å": 0.08, "the_cell's_moment_μB": 0, "highest_filled_orbital": {"eV": -0.11, "percent_on_the_guest": 1}, "lowest_empty_orbital": {"eV": 1.6, "percent_on_the_guest": 0}}}}, "HSE06": {"moments_and_shares": "Hirshfeld's and Voronoi's, in our DFT code", "nearest_atoms_of_the_replaced_atom_Å": {"As": [2.45, 2.45, 2.45, 2.45]}, "by_charge": {"-1": {"no_atom_moved_in_this_functional": true, "nearest_atoms_Å": {"As": [2.52, 2.52, 2.52, 2.53]}, "guest_off_its_site_Å": 0.01, "largest_move_of_a_host_atom_Å": 0.08, "the_cell's_moment_μB": 0, "highest_filled_orbital": {"eV": -0.14, "percent_on_the_guest": 2}, "lowest_empty_orbital": {"eV": 2.02, "percent_on_the_guest": 0}}}}, "DD-RSH-CAM": {"moments_and_shares": "Hirshfeld's and Voronoi's, in our DFT code", "nearest_atoms_of_the_replaced_atom_Å": {"As": [2.44, 2.44, 2.44, 2.44]}, "by_charge": {"-1": {"no_atom_moved_in_this_functional": true, "nearest_atoms_Å": {"As": [2.51, 2.52, 2.51, 2.52]}, "guest_off_its_site_Å": 0.01, "largest_move_of_a_host_atom_Å": 0.08, "the_cell's_moment_μB": 0, "highest_filled_orbital": {"eV": -0.14, "percent_on_the_guest": 2}, "lowest_empty_orbital": {"eV": 2.14, "percent_on_the_guest": 0}}}}}, "structure": {"host": {"relaxed_in": "r²SCAN", "relaxed_by": "our DFT code", "cell": {"a": 11.34}, "sites": [["Ga", "4a", 0, 0, 0], ["Ga", "24g", 0.0002, 0.25, 0.25], ["Al", "4b", 0.5, 0.5, 0.5], ["As", "16e", 0.3751, 0.3751, 0.3751], ["As", "16e", 0.875, 0.875, 0.875]], "starting_structure": "an ordered model of a disordered alloy, made by putting other elements into a structure from the Materials Project or the Crystallography Open Database and relaxing it with the learned potential PET-OMat"}, "defect_in_r²SCAN": {"supercell_vectors_Å": [[0.0, 11.34, 0.0], [-11.34, 0.0, 0.0], [0.0, 0.0, 11.34]], "the_16_nearest_atoms_from_the_guest_by_charge_Å": {"-1": [["As", -1.44, 1.48, 1.44], ["As", 1.48, -1.44, 1.44], ["As", -1.44, -1.44, -1.49], ["As", 1.46, 1.46, -1.46], ["Ga", 0.05, -2.82, 2.82], ["Ga", -2.83, 0.05, 2.82], ["Ga", -2.83, -2.82, -0.05], ["Ga", 2.86, -0.01, 2.83], ["Ga", -0.01, 2.86, 2.83], ["Ga", -2.83, -0.01, -2.86], ["Ga", -0.01, -2.83, -2.86], ["Ga", 2.86, -2.83, 0.01], ["Ga", -2.83, 2.86, 0.01], ["Ga", 2.85, 0.05, -2.85], ["Ga", 2.85, 2.85, -0.05], ["Ga", 0.05, 2.85, -2.85]]}}}, "notes": {"on all the methods": ["Charges from +1 to −1 were calculated, in a supercell of 64 atoms whose images lie 11.3 Å apart. There, at one mean-value k-point, away from Γ, VASP relaxed twelve defect structures with PBEsol, and then, with r²SCAN, the best at each charge that the defect held. A relaxation stops, often at its first step in the second functional, once it is predicted to gain under 4 meV more in the first or 8 meV in the second (16 after its first step), and that gain is counted. One that runs out of steps may have up to 50 meV left. The size correction (after Kumagai and Oba) uses a static permittivity of 13.1. Of the structures in PBEsol, 4 began from random distortions, at a charge of −1. Where PBEsol left other forms near the best there, the lowest few were relaxed in r²SCAN too. That stage found no clearly lower state that is counted.", "Only the nearest neighbours are listed, so longer bonds may be left out.", "Every value leaves out spin–orbit coupling, which in r²SCAN narrows the host's gap by 0.10 eV (10%).", "The host was relaxed with its symmetry kept. On a coarser k-mesh that both codes took, VASP's gap with the supercell's PAW files differs from our DFT code's in HSE06 by −0.015 eV (−1.0%), and in DD-RSH-CAM by −0.066 eV (−3.8%). The conduction-band bottom is set by our DFT code's gap, so depths below it from VASP's cells would change by as much against VASP's own.", "DD-RSH-CAM's share of exact exchange comes from the electronic permittivity in r²SCAN, and wasn't made self-consistent. Fitted to the screening in the random-phase approximation on r²SCAN's bands, its inverse range is 1.20 Å⁻¹.", "The search can still miss a lower structure. In 91 settled defects of a random sample, twelve further random starting structures at each charge that they held lowered the least energy at some Fermi level by over 0.1 eV in 11, in r²SCAN's first supercell. The median of those falls was 0.4 eV (17% of the gap), and the largest 1.9 eV. Counting unstable charges too, 27 of 424 states fell by over 0.1 eV. This record's values include no such further random structures.", "To scale any error here, 0.1 eV is 6.7% of this crystal's gap in HSE06. The tests and other runs of ours that the methods' notes cite mostly used earlier builds of the programs."], "on r²SCAN": ["Aligned by the mean electrostatic potential, HSE06's valence-band top lies 0.17 eV below r²SCAN's, and its conduction-band bottom 0.25 eV above r²SCAN's, whose gap is 1.06 eV with the supercell's settings. Unless it is said below, a deep level stays put while those edges move, so its depth changes by that edge's shift.", "With r²SCAN, VASP also relaxed the states that are stable or nearly so in a larger supercell, of 128 atoms whose images lie 16.0 Å apart, and corrected them likewise. That changed their energies by +0.02 eV at −1. In that cell they and the perfect crystal were last relaxed with four k-points in place of one, which by itself changed their energies by up to 0.01 eV. The results include those changes, while the structures are the first cell's. Any other charge takes the change of the nearest one that was repeated. Counting from the valence-band top, the first cell alone gave (0/−1) shallow, about 0.036 eV from the valence-band top by a hydrogen-like model.", "The level (0/−1) is shallow: no deeper state of its hole was found by a search that began in PBEsol, and a hydrogen-like model with a calculated band mass of 0.45 free-electron masses binds it by roughly 0.036 eV.", "At a charge of −1, it has 4 As at 2.52 Å, where Al had 4 As at 2.45 Å.", "These energies put the crystal 2 meV per atom above its competing phases of other formulas, which is within the functional's error, so it is taken as level with them, which narrows the chemical potentials' range or fixes them.", "With the Fermi level less than 0.33 eV below the conduction-band bottom its energy is below zero, so it would form until it had pushed the Fermi level back.", "The chemical potentials rest on energies at 0 K in r²SCAN, by our DFT code, of the elements, the host and any competing phases, each relaxed within its symmetry and searched for lower magnetic states in small cells. Those phases were picked from lists of known and predicted crystals by earlier calculations and learned potentials' estimates, so one may have been missed. Unmeasured cells that seem to be only the host with a little of the guest weren't counted."], "on HSE06": ["Our DFT code then relaxed the perfect cell and two of the defect's structures in HSE06, on the same lattice. The perfect cell's atoms hardly moved. The valence-band top and the gap of 1.48 eV are HSE06's by our DFT code for the crystal's own cell, whose atoms were relaxed likewise, but on a k-mesh and with its symmetry kept. That hardly changed the gap.", "At each structure's end our DFT code searched for a lower electronic state, with the net spin free. The atoms were held in that search, so it can miss a state that is lower only once they have moved. For the states that count it found none more than 0.03 eV lower.", "With r²SCAN, VASP also relaxed the states that are stable or nearly so in a larger supercell, of 128 atoms whose images lie 16.0 Å apart, and corrected them likewise. That changed their energies by +0.02 eV at −1. In that cell they and the perfect crystal were last relaxed with four k-points in place of one, which by itself changed their energies by up to 0.01 eV. HSE06 wasn't run in that cell, and its energies at those charges are given the same changes. Any other charge takes the change of the nearest one that was repeated.", "As the Fermi level rises through the gap, the defect's charge goes from 0 to −1. (0/−1) is shallow: no deeper state of its hole was found, and a hydrogen-like model with a calculated band mass of 0.45 free-electron masses binds it by roughly 0.036 eV. No positive state was found to be stable in the gap.", "Counting from the valence-band top, the study from r²SCAN's energies, in the same gap, has (0/−1) shallow, about 0.036 eV from the valence-band top by a hydrogen-like model.", "At a charge of −1, it has 4 As at 2.52 Å, where Al had 4 As at 2.45 Å.", "In HSE06 some of the charge is in a band at a charge of 0, so that state is left out.", "The defect's own relaxation in HSE06 gained 0.00 eV at −1.", "These further numbers aren't settled. A state at a charge of 0 isn't counted, since some of the charge is in a band. If it is counted, then by HSE06's own states, at 0 and −1, (0/−1) lies 0.05 eV above the valence-band top. The energy of so spread a hole depends on the cell. At its one k-point, the perfect crystal's highest filled level lies 0.22 eV below the valence-band top, and the hole gains up to 0.09 eV by exchange with itself.", "A shallow level's depth isn't the hybrid's own, since the model takes the mass and permittivity that the study in r²SCAN used."], "on DD-RSH-CAM": ["Our DFT code then relaxed the perfect cell and two of the defect's structures in DD-RSH-CAM, on the same lattice. The perfect cell's atoms moved by up to 0.01 Å, which gained 0.00 eV, and the defect's structures were given the same moves beforehand. The valence-band top and the gap of 1.71 eV are DD-RSH-CAM's by our DFT code for the crystal's own cell, whose atoms were relaxed likewise, but on a k-mesh and with its symmetry kept. That hardly changed the gap. DD-RSH-CAM's share of exact exchange falls from 100% at short range to 9% at long range, which is the inverse of the crystal's electronic permittivity, and is half way between at 0.4 Å.", "At each structure's end our DFT code searched for a lower electronic state, with the net spin free. The atoms were held in that search, so it can miss a state that is lower only once they have moved. For the states that count it found none more than 0.03 eV lower.", "With r²SCAN, VASP also relaxed the states that are stable or nearly so in a larger supercell, of 128 atoms whose images lie 16.0 Å apart, and corrected them likewise. That changed their energies by +0.02 eV at −1. In that cell they and the perfect crystal were last relaxed with four k-points in place of one, which by itself changed their energies by up to 0.01 eV. DD-RSH-CAM wasn't run in that cell, and its energies at those charges are given the same changes. Any other charge takes the change of the nearest one that was repeated.", "As the Fermi level rises through the gap, the defect's charge goes from 0 to −1. (0/−1) is shallow: no deeper state of its hole was found, and a hydrogen-like model with a calculated band mass of 0.45 free-electron masses binds it by roughly 0.036 eV. No positive state was found to be stable in the gap.", "Counting from the valence-band top, the study from r²SCAN's energies, in HSE06's gap of 1.5 eV, has (0/−1) shallow, about 0.036 eV from the valence-band top by a hydrogen-like model.", "At a charge of −1, it has 4 As at 2.52 Å, where Al had 4 As at 2.44 Å.", "In DD-RSH-CAM some of the charge is in a band at a charge of 0, so that state is left out.", "The defect's own relaxation in DD-RSH-CAM gained 0.00 eV at −1.", "These further numbers aren't settled. A state at a charge of 0 isn't counted, since some of the charge is in a band. If it is counted, then by DD-RSH-CAM's own states, at 0 and −1, (0/−1) lies 0.12 eV above the valence-band top. The energy of so spread a hole depends on the cell. At its one k-point, the perfect crystal's highest filled level lies 0.22 eV below the valence-band top, and the hole gains up to 0.15 eV by exchange with itself.", "A shallow level's depth isn't the hybrid's own, since the model takes the mass and permittivity that the study in r²SCAN used."]}, "run_times": ["HSE06 single point, with a search for lower states, in our DFT code (64 atoms): 180 s on 8 vCPUs (AMD EPYC).", "HSE06 relaxation, with a search for lower states, in our DFT code, 3 runs (64 atoms): 117 to 317 s each on 8 vCPUs (AMD EPYC).", "HSE06 band edges of the host in our DFT code, 2 runs (16 atoms): 17 to 40 s each on 16 vCPUs (AMD EPYC, Intel Xeon).", "HSE06 relaxation of the host's own cell in our DFT code (16 atoms): 37 s on 16 vCPUs (Intel Xeon).", "DD-RSH-CAM single point, with a search for lower states, in our DFT code (64 atoms): 259 s on 8 vCPUs (AMD EPYC).", "DD-RSH-CAM relaxation, with a search for lower states, in our DFT code, 3 runs (64 atoms): 169 to 600 s each on 8 vCPUs (AMD EPYC, Intel Xeon).", "DD-RSH-CAM band edges of the host in our DFT code (16 atoms): 20 s on 16 vCPUs (AMD EPYC).", "DD-RSH-CAM relaxation of the host's own cell in our DFT code (16 atoms): 61 s on 8 vCPUs (AMD EPYC).", "DD-RSH-CAM band edges of the host in our DFT code (16 atoms): 48 s on 8 vCPUs (AMD EPYC).", "HSE06 single point of a reference in our DFT code, 2 runs (1 to 2 atoms): 11 to 17 s each on 8 vCPUs (AMD EPYC).", "r²SCAN single point, with a search for lower states, in our DFT code, 2 runs (64 atoms): 52 to 66 s each on 8 vCPUs (AMD EPYC, Intel Xeon).", "r²SCAN single point of a reference in our DFT code, 2 runs (1 to 2 atoms): 2 to 4 s each on 8 vCPUs (AMD EPYC)."]}